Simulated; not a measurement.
{"material": "amorphous SiO₂/largely crystalline HfO₂ with an oxide layer of 75% Al and 25% Ac", "family": "dipole layers between amorphous silica and largely crystalline hafnia", "design": {"dopant": "Ac", "codopant": "Al", "share": 75}, "added_cations_1e14_per_cm2": {"Ac": 1.81, "Al": 5.44}, "method": "Learned potentials made this structure. NEP89 quenched the two films, and PET-MAD relaxed them, and then, with every mass set to 25 u, melted the middle of the stack at 5000 K, held it at 3200 K for 4.5 ps, cooled it to 1400 K in 9 ps and then to 100 K, and relaxed it. r²SCAN at 500 eV (PAW, Γ point, dipole correction) then relaxed it for up to 12 steps, towards 0.12 eV/Å. Atoms tagged 0 stayed where the potentials put them, and those tagged 2 moved as one body. The undoped stacks' and crystalline oxides' values were calculated beforehand in the DFT code, with the same PAW files. A threshold shift is the vacuum step of a blank, which is the same stack with a layer of HfO₂, less this stack's.", "check_against_measurements": "This method missed its check: for six elements, differences between mean shifts were 0.32 V off, where 0.25 was allowed and predicting no change gives 0.44. That supports a large change's direction, and not its size. The other quantities are unchecked. No measured shift was compared for Ac. Measured with Al alone, in other stacks: +40 mV for each 10¹⁴/cm² (Suarez-Segovia et al., IEEE Electron Device Letters), and +0.12 V for 0.56 nm of its oxide (Zheng et al., IEEE Transactions on Electron Devices, 2022).", "limits": "There is no silicon channel, gate metal or fixed charge, and the layer was put at the interface by hand. The potentials have no explicit long-range electrostatics. PET-MAD's energies favour large dipoles more than r²SCAN's do, so it probably exaggerates differences between layers. The slab's free faces can set its gap. The melt's height is fixed by an assumed volume for each oxide, which the added thickness mostly repeats.", "note": "This is one small glass. Its step scatters from glass to glass by 0.6 to 1.2 V, depending on the layer, so only the mean of many is a prediction. A state's shares are as the DFT code divides it among the atoms, and another division would give other shares.", "zero_of_the_shifts": "The blank only adds HfO₂ to HfO₂, which should shift nothing, yet its vacuum step lies 0.26 ± 0.05 V from that of the stack with no layer, for an unknown cause. So the zero of these shifts is unsure by about that much, and those from the blank were mostly more negative than the measured ones. This layer's mean shift is negative from the blank and positive from the stack with no layer, so the calculation doesn't show which way it moves a threshold.", "threshold_shift_of_all_cells_V": {"mean": -0.082, "standard_error": 0.082, "cells": 128, "mean_from_the_stack_with_no_layer": 0.183}, "r2SCAN": {"vacuum_step_hafnia_less_silica_eV": -2.056, "slab_gap_eV": 4.01, "highest_filled_state_shares": {"O": 0.95, "Si": 0.02, "Hf": 0.01, "Al": 0.02, "Ac": 0.0}, "lowest_empty_state_shares": {"O": 0.39, "Si": 0.0, "Hf": 0.6, "Al": 0.0, "Ac": 0.0}, "threshold_shift_V": 0.563, "largest_force_left_eV_per_angstrom": 0.088, "dopants": {"Ac": {"effective_coordination_number": 6.08, "oxygen_bond_angstrom": 2.607, "share_of_its_oxygens_on_Si": 0.0, "share_of_its_oxygens_on_Hf": 0.86}, "Al": {"effective_coordination_number": 3.94, "oxygen_bond_angstrom": 1.767, "share_of_its_oxygens_on_Si": 0.26, "share_of_its_oxygens_on_Hf": 0.58}}, "Si_O_Si_bridges": 44, "oxygens_on_one_Si": 8, "O_O_bonds": 0}, "HSE06_on_that_structure": {"vacuum_step_hafnia_less_silica_eV": -2.201, "slab_gap_eV": 5.096}, "structure_from_the_learned_potentials": {"cell_angstrom": [10.5, 10.5, 29.0], "elements": "O Si Si O O Si Si O O Si O O Si O O O O O Si O O O O O O O O O Si O O Si O O O Si Si O O O Si O O O Si O O Si O O Si Si Si O Si O O O O Si O O Si Si Si O Si Si O O O O Hf Hf O Hf Hf O O O Hf Hf O O O O O O O O O O Hf O O O Hf Hf Hf O O O O O O Hf O Hf O O O O O O O O O Hf Hf Hf O O O Hf O O O Hf O O Hf Hf Hf O O Hf O O Hf O O Hf O Hf O O Al O O Al O Ac O O Al O O O O Al Ac Al O Al", "tags": "10001011111010010011000010101010111011110000100001011100011010100010011012111211221212221212222112122111222112121122222121111112121121222211112211111111111111111111", "positions_angstrom": [[10.432, 0.34, 9.838], [2.773, 7.508, 6.239], [5.548, 6.995, 7.043], [3.584, 1.217, 7.984], [1.486, 3.076, 13.535], [3.217, 6.475, 8.749], [10.251, 4.551, 10.605], [6.128, 0.687, 12.123], [2.377, 1.27, 10.321], [6.046, 7.504, 12.442], [7.575, 2.573, 9.438], [2.497, 7.604, 7.838], [0.98, 1.535, 13.668], [8.548, 8.969, 6.081], [0.393, 4.509, 6.817], [9.706, 7.906, 12.532], [6.854, 7.806, 7.555], [10.115, 5.268, 9.18], [3.83, 1.168, 9.588], [4.491, 7.149, 12.371], [9.142, 8.653, 8.651], [6.147, 5.694, 6.281], [2.276, 0.732, 5.851], [8.913, 0.657, 7.618], [0.427, 3.072, 10.413], [10.33, 0.14, 5.473], [0.383, 1.16, 12.201], [8.212, 4.478, 7.524], [0.788, 1.47, 10.674], [4.796, 1.503, 5.701], [8.818, 4.409, 11.278], [2.027, 4.667, 6.771], [3.0, 6.601, 10.33], [7.822, 10.101, 14.222], [4.674, 10.338, 10.051], [0.05, 9.358, 9.071], [6.07, 3.288, 9.585], [2.272, 0.6, 13.847], [6.349, 8.713, 11.422], [1.867, 7.497, 12.545], [6.69, 4.342, 6.982], [7.545, 0.778, 5.357], [4.416, 7.71, 6.086], [2.776, 3.269, 6.361], [6.12, 10.228, 10.843], [5.593, 3.934, 8.124], [2.401, 5.958, 5.803], [9.656, 5.201, 7.633], [9.346, 6.672, 7.022], [7.402, 4.066, 13.332], [8.824, 0.057, 6.086], [2.398, 4.332, 13.922], [0.44, 7.417, 11.611], [0.611, 8.31, 10.236], [1.202, 10.078, 6.179], [2.55, 5.073, 8.259], [4.798, 6.534, 8.403], [0.467, 5.788, 11.407], [4.806, 2.389, 10.01], [6.364, 1.635, 6.114], [6.262, 4.333, 10.8], [6.475, 1.238, 7.697], [7.387, 4.748, 11.906], [3.366, 1.736, 6.468], [7.773, 1.135, 8.68], [0.888, 9.844, 7.769], [3.09, 6.503, 11.935], [8.456, 7.984, 7.347], [6.737, 3.186, 5.869], [2.98, 5.022, 12.539], [7.355, 0.028, 9.804], [1.851, 8.677, 5.585], [4.218, 2.764, 19.728], [4.642, 2.282, 23.217], [0.887, 6.832, 16.883], [9.88, 8.205, 17.164], [1.348, 8.472, 19.579], [2.89, 1.134, 23.641], [8.31, 2.892, 16.184], [7.837, 1.948, 18.977], [2.888, 10.2, 22.114], [6.394, 10.198, 22.112], [5.542, 6.747, 16.995], [4.641, 3.535, 21.635], [7.955, 5.63, 18.107], [6.393, 8.826, 23.582], [9.892, 8.824, 23.593], [8.152, 8.787, 21.63], [6.271, 4.74, 15.757], [2.889, 6.386, 23.642], [5.148, 9.368, 17.396], [4.641, 0.811, 21.826], [9.889, 4.945, 22.118], [8.141, 6.063, 21.822], [6.392, 1.133, 23.64], [3.209, 4.841, 19.987], [7.863, 7.022, 19.675], [4.641, 7.533, 23.214], [1.689, 7.306, 15.108], [1.133, 8.787, 21.63], [8.143, 3.537, 21.633], [8.802, 0.176, 17.144], [3.221, 7.577, 19.208], [0.386, 2.084, 17.485], [1.14, 0.814, 21.825], [2.888, 4.946, 22.12], [4.64, 6.06, 21.827], [1.894, 0.897, 18.066], [6.506, 5.184, 20.086], [6.393, 3.575, 23.588], [2.702, 10.074, 19.865], [8.143, 0.814, 21.822], [3.524, 5.176, 17.449], [3.153, 1.028, 16.598], [1.14, 3.536, 21.638], [2.887, 8.826, 23.582], [6.391, 6.385, 23.64], [8.143, 2.281, 23.215], [6.391, 4.947, 22.117], [4.559, 6.008, 18.966], [4.642, 8.785, 21.63], [2.942, 8.919, 15.554], [0.927, 9.483, 17.861], [8.374, 10.499, 19.132], [8.204, 8.525, 18.424], [3.758, 6.677, 15.124], [8.289, 7.251, 15.92], [8.143, 7.533, 23.213], [4.577, 0.962, 19.008], [9.887, 3.573, 23.592], [8.61, 8.367, 14.151], [4.909, 8.273, 15.653], [1.138, 7.534, 23.214], [10.391, 1.35, 14.827], [9.888, 6.381, 23.642], [9.891, 10.195, 22.115], [9.891, 1.13, 23.643], [1.139, 6.062, 21.826], [4.727, 9.34, 19.346], [6.523, 10.115, 19.997], [5.533, 3.497, 18.514], [7.897, 3.861, 19.36], [2.891, 3.576, 23.593], [1.14, 2.28, 23.22], [7.12, 6.352, 12.101], [6.246, 1.986, 14.748], [7.193, 3.44, 14.897], [9.652, 4.626, 19.89], [5.941, 7.551, 19.541], [6.356, 0.513, 13.813], [10.064, 10.136, 20.032], [5.96, 1.341, 17.02], [1.393, 5.434, 14.598], [10.406, 8.513, 15.166], [7.134, 6.071, 16.597], [3.607, 3.959, 14.926], [6.362, 7.854, 14.038], [10.258, 7.303, 19.185], [2.37, 2.562, 19.061], [4.422, 5.18, 15.894], [1.199, 4.589, 18.311], [9.568, 1.638, 16.325], [5.002, 10.229, 14.777], [3.258, 0.106, 15.106]]}, "structure_after_r2SCAN": {"cell_angstrom": [10.5, 10.5, 29.0], "elements": "O Si Si O O Si Si O O Si O O Si O O O O O Si O O O O O O O O O Si O O Si O O O Si Si O O O Si O O O Si O O Si O O Si Si Si O Si O O O O Si O O Si Si Si O Si Si O O O O Hf Hf O Hf Hf O O O Hf Hf O O O O O O O O O O Hf O O O Hf Hf Hf O O O O O O Hf O Hf O O O O O O O O O Hf Hf Hf O O O Hf O O O Hf O O Hf Hf Hf O O Hf O O Hf O O Hf O Hf O O Al O O Al O Ac O O Al O O O O Al Ac Al O Al", "tags": "10001011111010010011000010101010111011110000100001011100011010100010011012111211221212221212222112122111222112121122222121111112121121222211112211111111111111111111", "positions_angstrom": [[10.442, 0.323, 9.86], [2.773, 7.508, 6.239], [5.548, 6.995, 7.043], [3.584, 1.217, 7.984], [1.612, 3.186, 13.488], [3.217, 6.475, 8.749], [10.321, 4.532, 10.578], [6.227, 0.797, 12.021], [2.409, 1.233, 10.304], [6.156, 7.544, 12.38], [7.576, 2.565, 9.437], [2.497, 7.604, 7.838], [1.225, 1.608, 13.58], [8.548, 8.969, 6.081], [0.393, 4.509, 6.817], [9.776, 7.874, 12.409], [6.854, 7.806, 7.555], [10.115, 5.268, 9.18], [3.855, 1.165, 9.576], [4.58, 7.249, 12.372], [9.142, 8.653, 8.651], [6.147, 5.694, 6.281], [2.276, 0.732, 5.851], [8.913, 0.657, 7.618], [0.487, 3.06, 10.35], [10.33, 0.14, 5.473], [0.481, 1.218, 12.189], [8.212, 4.478, 7.524], [0.833, 1.464, 10.643], [4.796, 1.503, 5.701], [8.881, 4.392, 11.223], [2.027, 4.667, 6.771], [3.058, 6.635, 10.326], [8.018, 10.207, 14.074], [4.718, 10.347, 10.026], [0.05, 9.358, 9.071], [6.074, 3.286, 9.577], [2.591, 0.766, 13.612], [6.426, 8.78, 11.402], [1.94, 7.521, 12.51], [6.69, 4.342, 6.982], [7.545, 0.778, 5.357], [4.416, 7.71, 6.086], [2.776, 3.269, 6.361], [6.169, 10.269, 10.802], [5.593, 3.934, 8.124], [2.401, 5.958, 5.803], [9.656, 5.201, 7.633], [9.346, 6.672, 7.022], [7.518, 4.179, 13.277], [8.824, 0.057, 6.086], [2.562, 4.406, 13.906], [0.536, 7.386, 11.536], [0.685, 8.286, 10.172], [1.202, 10.078, 6.179], [2.55, 5.073, 8.259], [4.798, 6.534, 8.403], [0.573, 5.754, 11.376], [4.804, 2.402, 10.01], [6.364, 1.635, 6.114], [6.295, 4.338, 10.778], [6.475, 1.238, 7.697], [7.456, 4.785, 11.825], [3.366, 1.736, 6.468], [7.773, 1.135, 8.68], [0.888, 9.844, 7.769], [3.199, 6.569, 11.919], [8.456, 7.984, 7.347], [6.737, 3.186, 5.869], [3.117, 5.097, 12.521], [7.406, 0.002, 9.767], [1.851, 8.677, 5.585], [4.556, 2.971, 19.54], [4.953, 2.498, 23.026], [1.185, 7.138, 16.845], [10.127, 8.559, 16.981], [1.626, 8.659, 19.38], [3.202, 1.35, 23.45], [8.614, 2.926, 16.026], [8.422, 2.078, 18.768], [3.2, 10.416, 21.923], [6.705, 10.414, 21.921], [5.824, 6.9, 16.887], [4.953, 3.751, 21.444], [8.248, 5.724, 17.884], [6.705, 9.041, 23.391], [10.203, 9.04, 23.402], [8.464, 9.003, 21.44], [6.522, 4.835, 15.668], [3.201, 6.602, 23.452], [5.368, 9.477, 17.252], [4.953, 1.026, 21.635], [10.2, 5.16, 21.927], [8.452, 6.279, 21.632], [6.704, 1.349, 23.449], [3.56, 5.036, 19.842], [8.318, 7.084, 19.454], [4.952, 7.749, 23.023], [1.903, 7.427, 15.013], [1.445, 9.003, 21.44], [8.455, 3.753, 21.442], [9.268, 0.183, 17.018], [3.54, 7.77, 19.038], [0.761, 2.254, 17.36], [1.452, 1.03, 21.634], [3.199, 5.162, 21.93], [4.951, 6.276, 21.636], [2.326, 1.074, 17.932], [6.781, 5.348, 19.895], [6.704, 3.791, 23.397], [2.991, 10.221, 19.745], [8.455, 1.03, 21.631], [3.98, 5.143, 17.404], [3.467, 1.16, 16.374], [1.452, 3.751, 21.447], [3.198, 9.042, 23.391], [6.702, 6.601, 23.45], [8.455, 2.496, 23.025], [6.702, 5.163, 21.926], [4.906, 6.271, 18.849], [4.954, 9.001, 21.44], [3.168, 9.042, 15.326], [1.296, 9.711, 17.704], [8.695, 10.621, 19.023], [8.454, 8.686, 18.256], [3.958, 6.742, 15.114], [8.535, 7.411, 15.791], [8.454, 7.749, 23.022], [4.692, 1.125, 18.783], [10.198, 3.788, 23.401], [8.789, 8.467, 14.023], [5.116, 8.366, 15.529], [1.449, 7.75, 23.024], [10.743, 1.323, 14.802], [10.199, 6.597, 23.452], [10.203, 10.411, 21.925], [10.202, 1.346, 23.452], [1.45, 6.277, 21.636], [5.021, 9.489, 19.207], [6.779, 10.406, 19.792], [6.11, 3.414, 18.446], [8.158, 3.976, 19.151], [3.202, 3.791, 23.402], [1.452, 2.496, 23.029], [7.18, 6.391, 11.94], [6.47, 2.078, 14.654], [7.44, 3.513, 14.826], [9.845, 4.995, 19.739], [6.298, 7.746, 19.408], [6.562, 0.627, 13.686], [10.407, 10.298, 19.863], [6.272, 1.354, 16.898], [1.602, 5.499, 14.667], [10.622, 8.647, 14.981], [7.385, 6.216, 16.429], [3.815, 4.027, 14.843], [6.557, 7.877, 13.958], [10.457, 7.562, 19.104], [2.703, 2.772, 18.927], [4.687, 5.225, 15.782], [1.518, 4.731, 18.137], [9.928, 1.74, 16.261], [5.255, 10.292, 14.622], [3.526, 0.226, 14.898]]}, "run_times": ["melt and quench of 2 cells with the learned potential PET-MAD, 64 runs (164 atoms): 2,962 to 7,570 s each on 4 vCPUs (AMD EPYC).", "r²SCAN relaxation, 128 runs (164 atoms): 256 to 1,338 s each on 16 vCPUs (AMD EPYC, Intel Xeon).", "HSE06 single point, 4 runs (164 atoms): 573 to 1,251 s each on 16 vCPUs (AMD EPYC, Intel Xeon)."]}